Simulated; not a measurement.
{"material": "amorphous Hf₄₀Ta₂₃Te₃₇ oxide", "nominal_atomic_percent": {"Hf": 12.84, "O": 67.9, "Ta": 7.38, "Te": 11.88}, "how_its_cells_were_made": "The learned potential PET-MAD-S 1.6 cooled 6 melts of about 102 atoms (starting temperature 4200 to 4500 K) at 93 to 98 K/ps, with its pressure corrected to DFT's, to 45% of their starting temperature, and then to 300 K in a few ps. VASP, in r²SCAN+rVV10 without spin, then relaxed each glass's atoms and volume at 0 K. Springs kept the hot anions from pairing. So fast a quench leaves more disorder than a real glass has, and the composition may really crystallise or unmix.", "cell": "Number 3 of 6. One cell's values scatter about the glass's.", "atoms_in_the_cell": {"Hf": 13, "O": 65, "Ta": 6, "Te": 12}, "structure": {"method": "A learned potential's quench, last relaxed in r²SCAN+rVV10 by our DFT code.", "cubic_cell_side_angstrom": 11.157, "positions_angstrom": {"Hf": [[8.46, 1.2, 6.95], [9.32, 9.61, 7.73], [2.92, 1.3, 6.95], [10.63, 1.04, 1.95], [6.82, 7.39, 3.6], [10.83, 1.68, 9.06], [8.08, 3.85, 8.49], [9.64, 6.24, 6.49], [7.86, 1.9, 3.7], [5.45, 3.14, 5.8], [2.42, 3.73, 9.4], [5.69, 10.76, 4.67], [4.46, 8.57, 1.53]], "O": [[6.86, 2.61, 7.31], [4.1, 2.46, 8.58], [0.01, 6.37, 3.04], [6.43, 5.61, 2.74], [10.97, 2.74, 3.27], [5.0, 7.29, 9.86], [8.62, 1.8, 9.2], [8.66, 2.51, 1.87], [8.71, 7.81, 7.12], [6.2, 6.85, 5.39], [7.02, 0.88, 0.43], [4.23, 3.99, 1.75], [10.28, 0.35, 7.69], [0.09, 10.96, 3.62], [9.69, 2.99, 7.45], [8.76, 7.33, 2.11], [5.0, 4.99, 6.92], [7.79, 10.69, 7.94], [4.71, 10.2, 2.81], [10.1, 1.58, 11.13], [4.83, 7.58, 3.31], [0.82, 0.17, 9.83], [7.85, 6.98, 10.55], [2.65, 6.23, 3.02], [9.4, 1.91, 5.15], [6.6, 2.98, 10.05], [1.44, 8.79, 4.13], [7.39, 9.39, 4.03], [9.93, 4.6, 4.96], [10.12, 9.18, 9.58], [9.94, 5.55, 8.47], [6.8, 3.35, 4.44], [7.28, 0.7, 5.32], [3.28, 3.1, 6.15], [8.83, 4.1, 10.49], [1.67, 0.47, 5.61], [1.55, 2.16, 8.2], [8.95, 0.15, 2.99], [4.74, 1.2, 5.66], [2.21, 4.99, 7.81], [3.82, 1.43, 2.27], [2.35, 3.03, 0.08], [0.23, 3.66, 9.74], [5.0, 10.1, 0.32], [6.51, 8.23, 1.51], [3.65, 10.78, 7.86], [2.46, 8.03, 8.91], [3.63, 9.89, 5.2], [2.94, 6.92, 5.68], [6.61, 5.27, 8.95], [9.49, 10.24, 5.74], [3.95, 5.05, 9.96], [1.48, 4.88, 5.02], [2.71, 8.3, 0.51], [0.1, 7.05, 5.79], [4.4, 6.5, 0.97], [4.55, 1.53, 11.03], [8.71, 6.67, 4.51], [4.35, 4.61, 4.52], [6.31, 0.88, 3.0], [5.8, 9.6, 6.4], [10.61, 10.29, 0.98], [1.37, 1.21, 1.64], [7.78, 5.2, 6.82], [1.45, 5.76, 10.29]], "Ta": [[4.5, 5.5, 2.83], [8.28, 2.24, 11.15], [1.47, 6.87, 4.37], [5.26, 0.45, 1.4], [3.0, 5.04, 6.15], [2.99, 7.04, 10.27]], "Te": [[6.31, 6.42, 7.21], [10.98, 2.99, 5.14], [2.56, 2.8, 1.91], [5.68, 5.66, 10.66], [9.49, 5.61, 3.13], [0.46, 9.71, 10.65], [4.06, 9.18, 6.94], [10.61, 5.29, 10.23], [5.5, 1.5, 9.43], [1.96, 10.63, 4.0], [8.14, 8.33, 0.57], [9.38, 9.73, 3.97]]}}, "density": {"method": "The volume that VASP's r²SCAN+rVV10 gave after the learned potential's quench.", "known_error": "It was 4% from the measured density (root mean square) in 45 oxide glasses and dense films.", "g_per_cm3": 7.15}, "thermal_conductivity": {"method": "Calculated by the harmonic theory of Allen and Feldman, in r²SCAN+rVV10 without spin, by our plane-wave PAW DFT code. That relaxed the cell's atoms again at its volume, to 0.003 eV/Å, and found its force constants by perturbation theory, at 500 eV and Γ. They were interpolated to 4×4×4 wavevectors, with the long-ranged forces of the Born charges. A mode's diffusivity sums its couplings to the others by the heat flux, and we gave that sum's delta function a Gaussian's standard deviation of 1.1 meV, which is four spacings of the lower half of the modes. The modes have Bose–Einstein statistics, and the structure is frozen at every temperature. Anharmonicity, the long free paths of sound waves, any electrons' heat and a film's interfaces are left out.", "known_error": "It usually reads low, and it failed its check on films. For about 55 bulk oxide glasses at room temperature, it gave a median 0.8 of the measured value, and 0.65 to 1.1 for eight in ten. About a quarter of those were measured as diffusivities, which we multiplied by our own heat capacities. For 19 oxide and nitride films the median was 0.8 too, but that range was 0.5 to 1.6, and it predicted the changes between one laboratory's films no better than assuming none. In–Zn and In–Ga–Zn oxides read 0.45 to 0.75, and no oxide of Hf or Zr could be checked. Other temperatures are nearly unchecked, and the cold values can be much lower still, as Si₃N₄'s was at 100 K.", "at_300_k_w_per_m_k": 0.592, "along_x_y_and_z_at_300_k_w_per_m_k": [0.599, 0.57, 0.607], "by_temperature_w_per_m_k": {"100 K": 0.31, "150 K": 0.414, "200 K": 0.492, "250 K": 0.549, "300 K": 0.592, "400 K": 0.647, "500 K": 0.678, "600 K": 0.697}}, "dielectric_response": {"method": "Perturbation theory in r²SCAN+rVV10 by our DFT code, on a shifted 2×2×2 mesh, with the ions' part from the harmonic modes at Γ. One soft mode can dominate that part in a cell.", "known_error": "These weren't themselves checked against measurements. In 356 oxide cells both constants were a median 2% above those of a method in VASP, whose static constant erred by about 25% against measured oxides. That one was 1.6 to 1.8 times too high for five of nine films with much La or Zr, and only 0.4 to 0.6 of the four highest measured constants, those of Nb₂O₅, SrTa₂O₆, LaLuO₃ and a bismuth borate.", "electronic_dielectric_constant": 4.24, "static_dielectric_constant": 17.8, "mean_born_charges_e": {"Hf": 5.11, "O": -2.35, "Ta": 6.01, "Te": 4.19}}, "run_times": ["r²SCAN+rVV10 relaxation, perturbation theory with a field and Allen–Feldman sums in our DFT code (96 atoms): 681 s on 16 vCPUs (AMD EPYC)."]}